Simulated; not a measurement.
{"subject": "Segregation of Zr to the coincidence interface of Cu(111) with O-terminated α-quartz SiO2(0001)", "series": ["Guests at the coincidence interface of Cu(111) with O-terminated α-quartz SiO2(0001), in which the guest changes", "Zr at the interfaces of Cu (fcc), in which the other material or the faces that meet changes"], "method": "Plane-wave PAW r²SCAN, at a cutoff of 540 eV, with no spin–orbit coupling, zero-point energy or entropy. The periodic cell has 138 sites and one guest for every 0.66 nm² of the interface, 8.8 Å from its images. Its size is fixed, and its second interface, whose atoms are held, is 14.3 Å away across the Cu. The learned potential PET-MAD proposed forms at the interface from 24 starts. r²SCAN relaxed 6 of those forms, mostly the likeliest to be lowest. The perfect crystal, in a cell of 108 sites, was searched likewise. The starts had the guest both on sites and in holes, and an atom that it replaces goes to the perfect crystal. A guest beside a vacancy wasn't tried, and a large one may lie lower there. Nor was it tried on the sites of the SiO2 or inside that, where it may lie lower. Relaxations ran to 0.015 eV/Å, looser than the program's default, on 6 k-points with a Gaussian smearing of 0.25 eV. Each energy is a single point on 36 k-points, at a smearing of 0.15 eV, with a search for lower electronic states, extrapolated to no smearing. In those the program solves a few k-points and interpolates to the rest, which isn't its default, and the search's trials take a coarser mesh. The other cells' meshes are about as dense. The other methods are such single points on r²SCAN's lowest structures, scaled to their own volume of Cu: PBEsol (510 eV, lengths × 0.9964) and RPBE (510 eV, lengths × 1.0269). Neighbours are an element's atoms up to 1.25 times as far as its nearest. A segregation energy is a form's energy less that of the guest's lowest form in the perfect crystal, so a negative one means that the interface binds it. Whether the guest would dissolve or precipitate isn't tested.", "known_errors": "In our tests on 6 cases at interfaces, twice the area moved the lowest segregation energy by 0.04 eV on average (8% of the mean size, and at most 0.11 eV), and the change in the work of separation by 0.07 eV on average (8% of the mean size, and at most 0.18 eV). Harder searches on other potentials found a form over 0.05 eV lower, in the bulk or at the interface, in none of 20 random cases, and on the faces in 4 of 20. None of those tests had a compound wire or SiO2. ", "lab_check": "Too few measurements could be compared to pass or fail our segregation energies at interfaces. Against the only one, a loosely measured enthalpy at Al's interface with Al₂O₃, r²SCAN bound the guest too weakly, by 57% of the measured size.", "clean_interface": {"method": "r²SCAN", "surface_cells_of_wire_and_partner": [4, 1], "angle_between_their_shortest_lattice_vectors_deg": 0.0, "wire_strain_percent": 0, "partner_principal_strains_percent": [2.8, 2.8], "wire_thickness_A": 14.3, "partner_thickness_A": 10.9, "wire_atoms_in_a_full_layer": 12, "wire_atoms_added_at_the_interface": 3, "wires_outer_layers": [{"atoms": 3, "spacing_from_the_partners_first_layer_A": 0.12}, {"atoms": 12, "spacing_from_the_partners_first_layer_A": 2.1}], "pairs_across_the_interface": {"Cu-O": {"shortest_A": 1.81, "within_2.38_A": {"pairs_per_nm2": 18.1, "mean_A": 1.93}}, "Cu-Si": {"shortest_A": 2.73, "within_2.92_A": {"pairs_per_nm2": 9.0, "mean_A": 2.76}}}, "work_of_separation_J_m2": 4.25, "parted_face": "The faces keep the interface's own arrangement or number of atoms, so they aren't both perfect.", "work_of_adhesion_against_a_perfect_face_J_m2": 3.77, "work_of_parting_one_layer_within_the_wire_J_m2": 3.17, "bonds_that_the_partners_bare_face_formed_A": {"O-O": [1.61, 1.61, 1.61]}, "found_by": "learned potentials' searches over translations and the number of the wire's atoms, with the lowest forms relaxed in r²SCAN. The orientation and termination were chosen, and the interface was kept sharp."}, "doubts": ["Some of these results are doubtful; see the notes after them."], "in_the_perfect_crystal": [{"form": "in place of Cu", "r²SCAN": {"site_without_the_guest": {"neighbours": "12 Cu at a mean 2.53 Å", "Voronoi_volume_A3": 11.4}, "guest_to_neighbours_A": {"Cu": [2.63, 2.63, 2.63, 2.63, 2.63, 2.63, 2.63, 2.63, 2.63, 2.63, 2.63, 2.63]}, "guest_Voronoi_volume_A3": 12.9, "largest_move_of_the_host_A": 0.11, "guest_Bader_charge_e": 1.51}}], "at_the_interface": [{"form": "in place of Cu, 0.9 Å from the plane, towards the SiO2 (the roomiest site)", "such_places_per_nm2": 4.52, "r²SCAN": {"site_without_the_guest": {"neighbours": "2 O at a mean 1.81 Å and 4 Cu at a mean 2.66 Å", "Voronoi_volume_A3": 13.3}, "guest_off_that_site_A": 1.39, "guest_to_neighbours_A": {"O": [1.92, 2.04, 2.1, 2.29], "Cu": [2.53, 3.04, 3.08]}, "guest_Voronoi_volume_A3": 12.7, "largest_move_of_the_host_A": 0.79, "guest_Bader_charge_e": 2.36, "segregation_energy_eV": -4.36}}, {"form": "near a site of Cu, whose atom it has pushed into a hole, 0.9 Å from the plane, towards the SiO2", "such_places_per_nm2": 4.52, "r²SCAN": {"site_without_the_guest": {"neighbours": "2 O at a mean 1.81 Å and 4 Cu at a mean 2.66 Å", "Voronoi_volume_A3": 13.3}, "guest_off_that_site_A": 1.39, "guest_to_neighbours_A": {"O": [1.89, 2.06, 2.16], "Cu": [2.56, 3.04, 3.04]}, "guest_Voronoi_volume_A3": 12.9, "largest_move_of_the_host_but_for_the_pushed_atom_A": 1.05, "guest_Bader_charge_e": 2.37, "segregation_energy_eV": -4.07}}, {"form": "interstitial, with an atom of Cu pushed out of its site, 0.9 Å from the plane, towards the SiO2", "such_places_per_nm2": 4.52, "r²SCAN": {"site_without_the_guest": {"neighbours": "2 O at a mean 1.81 Å and 4 Cu at a mean 2.66 Å", "Voronoi_volume_A3": 13.3}, "guest_off_that_site_A": 1.54, "guest_to_neighbours_A": {"O": [1.91, 2.06, 2.09, 2.33], "Cu": [2.56, 3.04, 3.08]}, "guest_Voronoi_volume_A3": 12.9, "largest_move_of_the_host_but_for_the_pushed_atom_A": 1.04, "guest_Bader_charge_e": 2.36, "segregation_energy_eV": -4.06}}, {"form": "off its site, 0.5 Å from the plane, towards the SiO2, with one Cu site left empty 1.9 Å away", "such_places_per_nm2": 4.52, "r²SCAN": {"site_without_the_guest": {"neighbours": "10 Cu at a mean 2.50 Å and 4 O at a mean 3.39 Å", "Voronoi_volume_A3": 12.8}, "guest_off_that_site_A": 1.9, "guest_to_neighbours_A": {"O": [1.91, 2.06, 2.22]}, "guest_Voronoi_volume_A3": 14.3, "largest_move_of_the_host_A": 2.04, "guest_Bader_charge_e": 2.3, "segregation_energy_eV": -3.31}}, {"form": "off its site, 0.6 Å from the plane, towards the SiO2, with one Cu site left empty 2.0 Å away", "such_places_per_nm2": 4.52, "r²SCAN": {"site_without_the_guest": {"neighbours": "10 Cu at a mean 2.50 Å and 4 O at a mean 3.39 Å", "Voronoi_volume_A3": 12.9}, "guest_off_that_site_A": 2.02, "guest_to_neighbours_A": {"O": [1.89, 2.08, 2.13]}, "guest_Voronoi_volume_A3": 13.6, "largest_move_of_the_host_A": 1.92, "guest_Bader_charge_e": 2.39, "segregation_energy_eV": -3.23}}, {"form": "in place of Cu, 3.3 Å from the plane (the tightest site)", "such_places_per_nm2": 4.52, "r²SCAN": {"site_without_the_guest": {"neighbours": "12 Cu at a mean 2.52 Å", "Voronoi_volume_A3": 11.2}, "guest_to_neighbours_A": {"Cu": [2.57, 2.57, 2.59, 2.59, 2.6, 2.61, 2.64, 2.64, 2.64, 2.64, 2.64, 2.71]}, "guest_Voronoi_volume_A3": 12.7, "largest_move_of_the_host_A": 0.21, "guest_Bader_charge_e": 1.51, "segregation_energy_eV": -0.13}}], "lowest_form": {"segregation_energy_eV": {"r²SCAN": -4.36, "PBEsol": -4.17, "RPBE": -3.9}, "agreement": "The methods agree on the sign. In r²SCAN, PBEsol and RPBE the interface binds the guest. They span 0.46 eV, or 11% of the largest."}, "cohesion": {"method": "The cell is parted between its two materials by 13 Å of vacuum, with a dipole correction, and relaxed. The change in the work of separation is the guest's energy on the faces less that in its lowest form at the interface (Rice and Wang's measure), so a positive one strengthens it and a negative one embrittles it. This is ideal brittle parting, with no plasticity, and it matters only as far as the guest gathers there. r²SCAN relaxed 5 of the potential's forms on the faces. The two materials stay joined at the cell's second interface.", "lab_check": "This sort missed its lab check, of the sign of a guest's effect on adhesion. With the guest in the lowest form that counted on either face, r²SCAN (in some cases r²SCAN+rVV10) had the right sign in 12 of 13 cases where it lowers a measured adhesion, and in 6 of 11 where it raises one (3 of 11 before we found values on oxides' faces unsound, and stopped counting them). With the guest kept on the wire's face those were 9 of 13 and 9 of 11. Most of the measurements are loose, and a bare face can be far more reactive than a real one.", "doubts": ["The bare oxygen-rich face is far more reactive than a real one, and the lowest way of pairing its oxygens wasn't searched for.", "Some of these results are doubtful; see the notes after them."], "with_the_guest_on_the_face_of_the_wire": {"form": "in place of Cu, 1.4 Å beneath the outermost plane of the face of Cu, which is only of adatoms, though open to the vacuum", "r²SCAN": {"site_without_the_guest": {"neighbours": "10 Cu at a mean 2.52 Å", "Voronoi_volume_A3": 14.3}, "guest_off_that_site_A": 0.51, "guest_to_neighbours_A": {"Cu": [2.65, 2.66, 2.66, 2.67, 2.67, 2.69, 2.78, 2.81, 2.89, 2.89, 2.91]}, "largest_move_of_the_host_A": 0.95, "guest_Bader_charge_e": 1.53, "change_in_work_function_eV": -0.04, "segregation_energy_eV": -0.71}, "change_in_work_of_separation_eV_per_guest": {"r²SCAN": 3.65, "PBEsol": 3.49, "RPBE": 3.52}, "at_this_coverage": {"r²SCAN": {"J_m2": 0.88, "percent_of_the_clean_work": 20.7}}, "agreement": "The methods agree on the sign. In r²SCAN, PBEsol and RPBE it raises the work of this parting, which may not be the easiest. They span 0.16 eV, or 4% of the largest."}, "with_the_guest_on_the_face_of_the_other_material": "No value is given. That parting may be the easier one.", "notes_on_the_results": {"doubts": ["The clean Cu parts more easily within itself, so this isn't where the joint would break, and its own atoms may also gain by staying on the other face."]}}, "structure": {"about": "The lowest form at the interface, relaxed in r²SCAN, in Å, from the guest outwards. The interface is normal to z.", "cell": [[7.585, 4.379, 0.0], [-7.585, 4.379, 0.0], [0.928, 1.624, 25.148]], "atoms": "Zr 0.00 0.00 0.00; O 0.32 1.89 0.05; O -2.01 -0.05 0.34; O 1.97 -0.24 0.68; O -0.59 -1.54 1.58; Cu -0.45 -0.25 -2.48; Si -2.24 -1.50 1.03; Cu 0.81 1.96 -2.18; Cu 2.07 -0.19 -2.28; Si 0.25 3.16 1.06; Cu 0.75 -2.35 -2.28; Si 2.81 -1.55 1.18; Si 0.39 -1.77 2.90; Cu -1.72 1.97 -2.27; Cu 3.40 0.79 -0.30; Cu -1.76 -2.40 -2.03; O -0.81 2.75 2.22; O -2.53 -2.63 -0.05; Cu -2.94 -0.19 -2.22; O 1.86 -2.18 2.36; Cu 1.43 -3.48 -0.24; O 0.46 -0.38 3.73; O 3.04 -2.61 -0.01; O 1.73 3.34 1.71; O -3.28 -1.61 2.25; O 2.31 1.50 3.49; Cu 0.84 0.53 -4.36; Cu 3.31 2.01 -2.35; Cu 3.31 -2.41 -2.05; Si -2.28 2.87 2.88; O -2.74 1.45 3.50; Cu -0.47 -1.74 -4.34; O 4.23 -1.05 1.77; Cu -1.73 0.52 -4.34; O -0.24 -3.01 3.66; Si 1.32 0.75 4.54; Si 2.80 2.91 2.86; Cu -0.44 2.71 -4.21; Cu 2.08 -1.71 -4.26; Cu 4.57 -0.25 -2.25; Cu -2.94 -1.68 -4.25; Cu 2.07 2.69 -4.31; Cu 3.36 0.50 -4.31; O 0.33 1.84 5.20; Cu 0.79 -3.89 -4.25; Cu -5.50 -0.24 -2.31; Si -3.72 0.79 4.61; Cu -4.24 0.52 -4.23; O 2.23 0.04 5.66; O -4.72 -0.31 3.97; O -2.21 -2.49 5.29; O -2.79 0.07 5.71; Cu 4.57 -1.70 -4.23; Cu 0.82 -0.99 -6.33; Cu -0.45 1.23 -6.35; O 2.92 -2.46 5.25; Cu -1.71 -0.98 -6.35; O 5.35 -0.36 4.01; Cu 2.11 1.22 -6.36; Si -2.33 -1.31 6.40; Si 0.19 2.96 6.39; Si 2.74 -1.32 6.38; Cu -0.45 -3.20 -6.33; Cu -2.99 1.22 -6.33; O -0.87 -1.08 7.04; Cu 3.34 -0.99 -6.32; Cu 5.89 0.50 -4.16; O -0.35 4.37 5.81; Cu 2.08 -3.19 -6.31; Cu 7.14 -0.19 -2.02; O 7.43 0.04 0.16; Cu -2.95 -3.17 -6.30; Cu -4.22 -0.98 -6.30; O 1.63 -1.82 7.44; O -0.91 2.46 7.45; O 1.64 3.22 7.03; Si 6.31 0.72 4.72; O 4.18 -1.05 7.06; Si 0.19 -1.58 8.15; Cu -0.44 -0.27 -8.37; Cu 5.87 -0.98 -6.26; Cu 0.82 1.92 -8.39; Cu 2.08 -0.28 -8.38; Cu -1.72 1.93 -8.37; Cu 0.82 -2.47 -8.37; Cu -1.70 -2.46 -8.38; Cu -2.97 -0.27 -8.38; Si -2.34 2.80 8.15; O 4.17 2.58 7.47; Si 2.72 2.80 8.15; O 0.38 -0.41 9.29; Cu -6.77 -0.99 -6.32; O 2.24 1.48 8.95; Cu 3.34 -2.46 -8.38; O -0.29 -2.90 8.95; O -2.82 1.48 8.95; Cu 4.62 -0.28 -8.35; Cu -0.45 -4.67 -8.37; Cu -4.22 -2.46 -8.38; Cu -5.50 -0.28 -8.36; O -4.68 -0.41 9.29; Cu 0.56 1.33 10.32; Cu 0.82 0.43 -10.43; Cu -1.70 0.44 -10.41; Cu -0.44 -1.75 -10.43; O 5.44 -0.41 9.29; Cu -0.44 2.62 -10.44; Cu 2.09 -1.76 -10.44; Cu -0.83 -0.92 10.76; Cu 1.77 -0.96 10.67; Cu -1.97 1.24 10.68; Cu 3.36 0.43 -10.40; Cu -2.96 -1.76 -10.44; Cu 0.56 -3.14 10.68; Cu 0.83 -3.95 -10.40; Cu 3.09 1.24 10.68; Cu -3.29 -0.96 10.67; Cu -0.76 3.42 10.67; Cu -4.24 0.43 -10.43; Cu -1.71 -3.95 -10.42; Cu -4.49 1.33 10.32; Cu 1.70 3.46 10.76; Cu 4.62 -1.75 -10.43; Cu 4.22 -0.92 10.76; Cu 5.62 1.33 10.32; Cu -5.49 -1.75 -10.43; Cu -0.45 1.11 -12.51; Cu 0.82 -1.05 -12.50; Cu -1.68 -1.03 -12.49; Cu 2.10 1.12 -12.43; Cu -2.96 1.13 -12.43; Cu -0.43 -3.26 -12.43; Cu 3.38 -1.03 -12.49; Cu 2.07 -3.26 -12.51; Cu -4.24 -1.05 -12.50; Cu -2.98 -3.26 -12.50; Cu 5.87 -1.05 -12.50; Cu -6.74 -1.03 -12.48"}, "notes_on_the_results": {"doubts": ["A form that counts at the interface moves three or more of the host's atoms by over 0.6 Å in this narrow cell, so its energy may depend on the coverage. "]}, "run_times": ["relaxations with the learned potential PET-MAD, which propose the guest's sites, 3 runs (108 to 138 atoms): 88 to 630 s each on 16 vCPUs (AMD EPYC).", "r²SCAN relaxation, 16 runs (108 to 139 atoms): 102 to 1,813 s each on 8 vCPUs (AMD EPYC, Intel Xeon).", "r²SCAN single point, with a search for lower electronic states, in the DFT code, 2 runs (108 to 138 atoms): 44 s each on one H200.", "r²SCAN single point, with a search for lower electronic states, in the DFT code, 8 runs (108 to 139 atoms): 743 to 2,398 s each on 16 vCPUs (AMD EPYC, Intel Xeon).", "PBEsol stresses of the perfect crystal, for its lattice, in the DFT code (1 atoms): 4 s on 16 vCPUs (AMD EPYC).", "PBEsol single point, with a search for lower electronic states, in the DFT code (108 atoms): 558 s on 16 vCPUs (Intel Xeon).", "PBEsol single point, with a search for lower electronic states, in the DFT code (108 atoms): 24 s on one H200.", "RPBE stresses of the perfect crystal, for its lattice, in the DFT code (1 atoms): 5 s on 16 vCPUs (AMD EPYC).", "RPBE single point, with a search for lower electronic states, in the DFT code (108 atoms): 379 s on 16 vCPUs (Intel Xeon).", "RPBE single point, with a search for lower electronic states, in the DFT code, 3 runs (108 to 138 atoms): 30 to 48 s each on one H200.", "PBEsol single point, with a search for lower electronic states, in the DFT code, 5 runs (138 atoms): 28 to 45 s each on one H100.", "RPBE single point, with a search for lower electronic states, in the DFT code, 3 runs (138 atoms): 39 to 67 s each on one H100.", "r²SCAN relaxation (138 atoms): 218 s on 16 vCPUs (AMD EPYC).", "r²SCAN relaxation, 8 runs (138 atoms): 13 to 37 s each on one H100.", "r²SCAN single point, with a search for lower electronic states, in the DFT code, 3 runs (138 atoms): 66 to 82 s each on one H100."]}